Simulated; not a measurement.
{"formula": "Cs2ThTe3", "space_group": "C2/m", "property": "refractive index and optical absorption", "method": {"name": "r²SCAN+rVV10 by independent particles, moved to HSE06's gap, without excitons, local fields, phonons or spin–orbit coupling", "program": "dft", "known_error": "In our tests on 54 crystals with direct gaps over 1.2 eV, it missed the refractive index measured below the gap by 3% on average, while Abbe numbers were about a quarter too high, and absorption near the edge was often only half the measured."}, "notes": ["If p, d or f levels of Te form a band edge, spin–orbit coupling mixes them, which can brighten a weak or forbidden transition, though not one that parity forbids, and can shrink the spread between polarisations.", "The onsets share the error of HSE06's gap. In our tests on 150 semiconductors to which it gave 1 to 4 eV, HSE06 missed the measured gap by 0.3 eV on average, and was up to about 1 eV too narrow in ionic ones.", "Coordinates of k are in the reciprocal axes of the conventional cell.", "The remaining notes are on the crystal's structure and ground state.", "The gap in r²SCAN+rVV10 is typically 20 to 30% too narrow, by our tests.", "With spin–orbit coupling a gap in r²SCAN+rVV10 is usually too narrow, so it needn't be nearer the real one than the gap without."], "caution": "Some of these results are doubtful; see the notes after them.", "structure": {"cell": {"a": 8.427, "b": 14.518, "c": 9.257, "beta": 107.7}, "sites": [["Cs", "2a", 0, 0, 0], ["Cs", "2d", 0, 0.5, 0.5], ["Cs", "4g", 0, 0.3529, 0], ["Th", "4h", 0, 0.1687, 0.5], ["Te", "4i", 0.1848, 0, 0.6958], ["Te", "8j", 0.2379, 0.1919, 0.2944]], "relaxed_in": "r²SCAN+rVV10", "starting_structure": "a calculated one, made by putting other elements into a structure from the Materials Project or the Crystallography Open Database and relaxing it with the learned potential PET-OMat"}, "values": {"refractive_index_at_long_wavelengths": 2.36, "electronic_permittivity": 5.55, "refractive_index_at_589_nm": 2.61, "refractive_index_at_589_nm_by_polarisation": {"perpendicular to the ab plane": 2.52, "along b": 2.64, "along a": 2.65}, "birefringence_at_long_wavelengths": 0.073, "birefringence_at_589_nm": 0.133, "abbe_number": 5.7, "onset_of_direct_absorption_at_1_per_μm_eV": 2.84, "onset_above_band_gap_eV": 0.13, "onset_of_direct_absorption_at_10_per_μm_eV": 2.99, "direct_absorption_at_589_nm_per_μm": 0, "efficiency_of_an_ideal_solar_cell_0.5_μm_thick_by_direct_absorption_percent": 6.3}, "ground_state": {"method": "r²SCAN+rVV10", "program": "dft", "energy_above_hull_meV_per_atom": 0, "magnetic_order": "none"}, "notes_on_the_results": {"notes": ["Every transition is moved up by 0.38 eV, which makes the least direct gap 2.79 eV, as in HSE06. The band gap in HSE06 is 2.70 eV, and without phonons nothing is absorbed between the two.", "The transition across r²SCAN+rVV10's least direct gap, at the zone-boundary point k = (0, 1, 0), is forbidden or nearly so: its Kane energy 2|p|²/m is under 0.01 eV. The first transition at that point whose mean Kane energy is 1 eV or more lies 0.18 eV higher.", "Some polarisation reaches 1 per μm at 2.81 eV, and at 2.90 eV all of them do, a spread of 0.09 eV. The first polarisation lies along b and the last perpendicular to the ab plane, 90° apart.", "Up to 10 eV, the mean ε₂, smoothed by 0.1 eV, has peaks of 8.2 at 3.5 eV, 6.5 at 5.8 eV and 5.9 at 6.9 eV.", "Sunlight (AM1.5G) offers 4.0 mA/cm² above the band gap of 2.70 eV, of which a film 500 nm thick on a mirror, with no reflection at its front, absorbs 2.9 by direct transitions. With only the radiative loss of a perfect absorber with that gap, a film's efficiency would be 6.3%.", "Spin–orbit coupling, which is left out, narrows the least direct gap by 0.15 eV, and may move the onsets by as much. The Abbe number would be lower, with the edge so near to blue light."]}, "run_times": {"this_property": ["HSE06 single point with band energies (12 atoms, 3×3×3 k-mesh, bands at 6 k-points): 31 s on 32 vCPUs (Intel Xeon).", "r²SCAN+rVV10 single point with independent-particle optics (12 atoms, 32 k-points, 16-point k-mesh for the optics, 191 bands, k·p interpolation between the k-points): 93 s on 4 vCPUs (Intel Xeon).", "r²SCAN+rVV10 single point with independent-particle optics (12 atoms, 32 k-points, 1 k-point for the optics, 52 empty bands): 53 s on 4 vCPUs (Intel Xeon).", "Together these used 26 vCPU-minutes."]}}